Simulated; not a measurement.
{"formula": "OsF6", "space_group": "Pnma", "property": "Bader charges", "method": {"name": "r²SCAN+rVV10, with Bader's analysis of the density", "program": "our DFT code", "known_error": "In our tests on over 100 crystals, our DFT code's and VASP's mean charges of an element differed by 0.01 e in the median, and by about 0.3 e at most, in perchlorates, where our DFT code's match a calculation with all the electrons."}, "notes": ["A Bader charge is not an oxidation state: in a salt it's usually smaller, and in an alloy it also counts how the atoms share the space.", "Our own script averages the atoms' charges, and gives any maximum of the density on a bond between two like atoms of a non-metal or metalloid to those atoms.", "The values leave out spin–orbit coupling.", "The remaining notes are on the crystal's structure and ground state.", "Without a U, the gap in r²SCAN+rVV10 of a compound with moments on an open d shell can be several times too narrow.", "The magnetic orders were compared without spin–orbit coupling, which is strong on Os, and can change which is lowest.", "r²SCAN+rVV10 can choose the wrong magnetic order, or give one to a crystal that really has none."], "caution": "The crystal's structure or ground state is in some doubt; see the notes after the results.", "structure": {"cell": {"a": 9.132, "b": 8.38, "c": 4.82}, "sites": [["Os", "4c", 0.1275, 0.25, 0.0869], ["F", "4c", 0.0079, 0.25, 0.7777], ["F", "4c", 0.247, 0.25, 0.3967], ["F", "8d", 0.0117, 0.0947, 0.242], ["F", "8d", 0.2437, 0.0948, 0.9334]], "relaxed_in": "r²SCAN+rVV10", "starting_structure": "a measured one from the Crystallography Open Database"}, "values": {"mean_charges_e": {"Os": 3.03, "F": -0.5}, "mean_basin_volumes_Å3": {"Os": 9.4, "F": 13.8}}, "ground_state": {"method": "r²SCAN+rVV10", "program": "our DFT code", "energy_above_hull_meV_per_atom": 0, "magnetic_order": "antiferromagnetic"}, "notes_on_the_results": {"notes": ["The remaining notes are on the crystal's structure and ground state.", "Its volume ends 7% smaller than in the measured structure from which it began. The calculation leaves out thermal and zero-point expansion.", "In its magnetic order, a distortion shifts atoms by up to 0.03 Å, which is averaged out in the structure that is given.", "The ground state's band edges weren't searched for again with spin–orbit coupling, so its gap with that may be too wide."]}, "run_times": {"this_property": ["Our DFT code, r²SCAN+rVV10 single point with Bader charges (56 atoms, 120 k-points, spin-polarised): 2.6 min on 16 vCPUs (AMD EPYC)."]}}